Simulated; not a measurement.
{"formula": "AgCd2GaSe4", "space_group": "Cm", "property": "electronic permittivity and Born charges", "method": {"name": "HSE06 perturbation theory, with the ions held, on the structure from r²SCAN+rVV10", "program": "dft", "known_error": "In our tests of HSE06 on 19 crystals without moments, the electronic permittivity was typically 2% from the measured one, and at worst 35% too low."}, "notes": ["The structure's stability wasn't tested in HSE06.", "The remaining notes are on the crystal's structure and ground state.", "r²SCAN+rVV10 puts Cu's and Ag's filled d levels too high, so such a compound's gap is typically 0.6 to 1.1 eV too narrow, and can close."], "caution": "Some of these results are doubtful; see the notes after them.", "structure": {"cell": {"a": 15.322, "b": 4.169, "c": 7.362, "beta": 115.85}, "sites": [["Ag", "2a", 0, 0, 0], ["Cd", "2a", 0.2301, 0, 0.8917], ["Cd", "2a", 0.7533, 0, 0.4414], ["Ga", "2a", 0.4923, 0, 0.4619], ["Se", "2a", 0.0377, 0, 0.6782], ["Se", "2a", 0.3154, 0, 0.3036], ["Se", "2a", 0.5635, 0, 0.2344], ["Se", "2a", 0.8103, 0, 0.8243]], "relaxed_in": "r²SCAN+rVV10", "starting_structure": "a calculated one from the Materials Project"}, "values": {"electronic_permittivity": null, "refractive_index": null, "principal_refractive_indices": null, "birefringence": null, "reflectance_below_the_gap": null, "electronic_polarisability_Å3_per_formula_unit": null, "electronic_permittivity_tensor": null, "born_charges_e": null}, "ground_state": {"method": "r²SCAN+rVV10", "program": "dft", "energy_above_hull_meV_per_atom": 50, "magnetic_order": "none"}, "notes_on_the_results": {"notes": ["The numbers that follow are only as calculated, and are too unsure to count as results. The response to a field didn't converge with the k-points of our usual mesh, and no finer one was run.", "Electronic permittivity ε∞, with the ions held: 6.46 along b, and from 6.36 to 6.52 in the plane of a and c, with a mean of 6.45. Well below the gap and above the vibrations, the mean gives a refractive index of 2.539, and the birefringence is 0.030.", "Born charges in e, as means over directions, with their range over an element's sites: Ag +1.18, Cd +2.17 to +2.19, Ga +2.63, Se −2.18 to −1.88.", "Where the gap without exact exchange is narrow or closed, as it is here, HSE06's electronic permittivity can be far off.", "The remaining notes are on the crystal's structure and ground state.", "Another structure of this formula, one from Alexandria in space group I-42m, lies 48 meV per atom below the crystal."]}, "run_times": {"this_property": ["HSE06 single point (8 atoms, 48 k-points): 24 s on 16 vCPUs (AMD EPYC).", "HSE06 DFPT permittivity and Born charges with their ground state (8 atoms, 48 k-points): 13 min on 32 vCPUs (AMD EPYC).", "Together these used 7.3 vCPU-hours."]}}